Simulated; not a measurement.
{"formula": "CeO", "space_group": "Fm-3m", "property": "relaxed structure and formation energy", "method": {"name": "r²SCAN", "program": "dft", "known_error": "On oxides and halides in our tests, it missed measured formation enthalpies by 0.07 eV per atom and volumes by 1% on average. Its competing phases and elements may have used any of our builds. Put on one zero, their energies agreed within 0.13 meV per atom in nine of ten, but about one magnetic run in fifty ended in another state."}, "notes": ["A learned potential took the relaxation's first steps, and DFT finished it. No distortion of lower symmetry was looked for, except any that an order of spins or orbitals brings, so the crystal may be unstable against one.", "The hull is built from a list of measured and predicted phases of these elements, in the same method. Most of those were relaxed by a learned potential and then loosely by DFT, which in a few left the potential's cell as it was.", "The states at the Fermi level are averaged over about 0.1 eV.", "The formation energy is relative to fcc Ce and O₂ molecules.", "Our list of phases has no other structure of this formula, so none was compared.", "r²SCAN leaves the 4f electron of trivalent Ce at the Fermi level, which can make an insulator a metal. A partly filled 4f shell has several states in r²SCAN, and a calculation can end in one that is up to 0.1 eV per atom above the lowest.", "Without a U, r²SCAN can turn an insulating oxide or halide with moments into a metal.", "r²SCAN can give a metal moments that are too large, or that the real one lacks, and can choose the wrong order.", "The moment on Ce is the spin alone, without the orbital moment, which opposes the spin and is usually larger."], "caution": "Some of these results are doubtful; see the notes after them.", "values": {"formation_energy_eV_per_atom": -3.08, "energy_above_hull_meV_per_atom": 0, "cohesive_energy_eV_per_atom": 6.49, "band_gap_eV": 0.0, "states_at_fermi_level_per_eV_per_atom": 0.67, "unenhanced_sommerfeld_coefficient_mJ_per_K2_per_mol_of_atoms": 1.59, "density_g_per_cm3": 8.23, "volume_Å3_per_atom": 15.74, "magnetic_order": "antiferromagnetic", "kind_of_order_is_decided_in_this_method": false, "net_moment_μB_per_formula_unit": 0.0, "dimensions_of_bonding": 3, "is_polar": false, "nearest_neighbours_Å": {"Ce–O": 2.51}, "neighbours": {"Ce": "6 O at 2.51 Å [CeO₆ octahedron]", "O": "6 Ce at 2.51 Å"}, "shortest_distances_of_other_pairs_Å": {"Ce–Ce": 3.54}, "lowest_mixture_of_other_formulas": [{"formula": "Ce2O3", "space_group": "Ia-3", "share_of_atoms": 0.833, "formation_energy_eV_per_atom": -3.656, "structure_is_from": "the Materials Project"}, {"formula": "Ce", "share_of_atoms": 0.167}], "energy_above_that_mixture_meV_per_atom": -34}, "measured": ["Measured: density 7.9 g/cm³."], "structure": {"cell": {"a": 5.013}, "sites": [["Ce", "4a", 0, 0, 0], ["O", "4b", 0.5, 0.5, 0.5]], "relaxed_in": "r²SCAN", "before_relaxation": {"source": "a calculated one from the Materials Project", "space_group": "Fm-3m", "cell": {"a": 4.966}, "sites": [["Ce", "4a", 0, 0, 0], ["O", "4b", 0.5, 0.5, 0.5]]}}, "notes_on_the_results": {"notes": ["Through its 6 O, Ce shares edges with 12 Ce, and corners with 6 Ce (Ce–O–Ce 180°).", "The relaxed crystal is itself among the listed phases, one from the Materials Project, and the Materials Project or the COD lists a sample in its space group.", "The magnetic order is undecided, since the states that were compared may fill their orbitals differently."]}, "run_times": {"relaxation_and_ground_state": ["r²SCAN single point, 10 runs: from 3 s (2 atoms, 7×7×7 k-mesh, spin-polarised) to 13 s (8 atoms, 256 k-points, spin-polarised, light settings) on 4 vCPUs, summing to 63 s.", "r²SCAN relaxation, 6 runs: from 8 s (2 atoms, 14×14×14 k-mesh, spin-polarised, 5 steps) to 25 s (4 atoms, 784 k-points, spin-polarised, 5 steps) on 4 vCPUs, summing to 82 s.", "r²SCAN relaxation (4 atoms, 4,000 k-points, spin-polarised, 4 steps): 16 s on 16 vCPUs (AMD EPYC).", "r²SCAN single point (2 atoms, 10×10×10 k-mesh, spin-polarised, light settings): 4 s on 4 vCPUs (AMD EPYC).", "r²SCAN single point with band energies (4 atoms, 4,000 k-points, bands at 396 k-points, spin-polarised): 14 s on 16 vCPUs (AMD EPYC).", "Together these used 18 vCPU-minutes."]}}